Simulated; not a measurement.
{"formula": "Cs3MnO3", "space_group": "P-1", "property": "lattice thermal conductivity", "of": {"temperature_K": 600}, "method": {"name": "the phonons' Boltzmann equation with three-phonon, four-phonon and isotope scattering but none by spins, and wave-like tunnelling between branches, on forces from r²SCAN+U", "program": "The DFT code, phono3py 4.13 and FourPhonon 1.3, with our own scripts for the force constants", "known_error": "In our tests near 300 K, some in PBEsol, crystals that were too anharmonic for this method or had imaginary modes came out at 0.3 to 4 times the measured value."}, "notes": ["The crystal is taken as perfectly ordered, and any mixing of its elements on one kind of site, as in a solid solution, would usually lower the conductivity, and greatly if their masses differ widely.", "The forces are those of the antiferromagnetic state that was calculated, at 0 K. Heat that the spins carry is left out, and so is their scattering of phonons. That scattering would lower the lattice's part, above all where the spins are disordered. In our test at 300 K, MnF₂, MnO and MnTe, and NiO and Fe₂O₃ with a U, came out at 0.7 to 1.4 times their measured conductivities, but Cr₂O₃ at 3.4 times.", "An element's sites are numbered in the order in which the structure lists them.", "Wavevectors q are in the reciprocal axes of the conventional cell.", "The remaining notes are on the crystal's structure and ground state.", "In our tests on oxides, the gap in r²SCAN with a U missed measured ones by 0.5 eV on average, and was about as often too wide as too narrow.", "r²SCAN+U can choose the wrong magnetic order, or give one to a crystal that really has none."], "caution": "Some of these results are doubtful; see the notes after them.", "structure": {"cell": {"a": 6.985, "b": 7.404, "c": 7.367, "alpha": 78.3, "beta": 63.3, "gamma": 89.5}, "sites": [["Cs", "2i", 0.0098, 0.1581, 0.1455], ["Cs", "2i", 0.432, 0.9542, 0.2912], ["Cs", "2i", 0.4607, 0.5345, 0.7484], ["Mn", "2i", 0.006, 0.6476, 0.3392], ["O", "2i", 0.141, 0.5998, 0.5243], ["O", "2i", 0.2219, 0.2292, 0.6764], ["O", "2i", 0.2382, 0.7759, 0.0948]], "relaxed_in": "r²SCAN+U (U = 1.7 eV on Mn)", "starting_structure": "a calculated one from the Open Quantum Materials Database"}, "values": {"conductivity_W_per_m_K": null}, "ground_state": {"method": "r²SCAN+U", "program": "dft", "energy_above_hull_meV_per_atom": 0, "magnetic_order": "antiferromagnetic"}, "notes_on_the_results": {"notes": ["The conductivity isn't settled, since in displacements as large as thermal motion's at 600 K the cubic forces are 32.5% of the harmonic ones, and we trust force constants of the lattice at rest only up to 30%. The fitted force constants give no imaginary phonon.", "Its phonons' widths are on average 11.7% of their frequencies, where we trust this perturbation theory only up to 8%. The solution itself came to 0.55 W/(m K), as a mean over directions. That and the figures below may be far off, and count as no values. In our tests, crystals that were too anharmonic mostly came out at 0.4 to 0.9 times their measured conductivities, but CuI at 4 times. The force constants were fitted to the forces in 142 randomly displaced supercells, with Born charges found by perturbation theory with PBEsol+U, on the crystal as relaxed in that, with a U of 3.9 eV on Mn.", "By direction, the solution came to 0.59 W/(m K) along a, 0.50 along b and 0.52 along c, and its principal values are 0.37, 0.58 and 0.69. The lowest lies 40° from b.", "The heat capacity is 1.69 MJ/(m³ K). In displacements as large as classical thermal motion's, the cubic forces are 32% of the harmonic ones. The strongest bonds set that figure, which says little of a loosely held atom. Over all the modes, most of which carry little heat, the phonons' widths are on average 11.7% of their frequencies. Four-phonon collisions make 25% of the scattering of those that carry the heat.", "Half of the heat is carried by phonons below 33 cm⁻¹, and nine tenths below 480, in a spectrum that reaches 605 and whose widest gap runs from 342 to 398. Half is carried by free paths of over 2.2 nm, in modes that hold 1.9% of the heat capacity. Half is carried by phonons that are faster than 1.5 km/s, and half by those that live longer than 1.7 ps. These medians follow whichever modes still carry the heat, so more scattering can raise them.", "By frequency, in steps of 100 cm⁻¹ from zero, the shares of the heat are 79, 5, 4, 2, 2 and 8%. By branch, counted from the lowest at each wavevector, the first 6 carry 18, 22, 17, 4, 2 and 2%, and the other 36 together 35%.", "These are the 8 modes with the largest shares of the heat on this mesh of 567 wavevectors, each with its number of equivalent wavevectors, its frequency, speed and lifetime, and their joint share: branch 3 at q = (1/9, 0, 0), ×2, 20 cm⁻¹, 3.4 km/s, 9.3 ps, 2.7%; branch 2 at q = (1/9, 0, 1/9), ×2, 12 cm⁻¹, 2.1 km/s, 22 ps, 2.5%; branch 3 at q = (0, 1/7, 0), ×2, 22 cm⁻¹, 3.2 km/s, 6.5 ps, 2.1%; branch 3 at q = (0, 0, 1/9), ×2, 18 cm⁻¹, 3.3 km/s, 7.4 ps, 1.9%; branch 2 at q = (0, 0, 1/9), ×2, 11 cm⁻¹, 2.1 km/s, 16 ps, 1.7%; branch 3 at q = (1/9, 0, 1/9), ×2, 20 cm⁻¹, 3.2 km/s, 5.8 ps, 1.5%; branch 2 at q = (0, 1/7, 0), ×2, 12 cm⁻¹, 1.8 km/s, 14 ps, 1.4%; branch 1 at q = (1/9, 0, 1/9), ×2, 9 cm⁻¹, 1.5 km/s, 20 ps, 1.2%. The modes nearest Γ also stand for the longer waves that the mesh misses, so their shares, and those of the lowest frequencies, depend on the mesh. The four-phonon rates are sampled at random, so the lifetime and share of a mode that is scattered mostly that way can be far off.", "It would be 21% higher without four-phonon scattering, the same with one isotope of each element, and the same by relaxation times, which treat every collision as resisting the flow. Tunnelling between modes gives 47% of it, or 0.26 W/(m K), which is left out of the shares of the heat above. Our own correction for the longest sound waves, which phono3py's mesh samples poorly, gives 6% of the conductivity. In grains of 100 nm, whose walls scatter every phonon, it is 0.52 W/(m K), or 95% as much. That includes 0.26 W/(m K) of tunnelling, which was calculated again with the walls' scattering added to the modes' widths. Of the heat in those grains, tunnelling aside, half is carried below 36 cm⁻¹ and nine tenths below 491, and the lowest three branches carry 53%. With tunnelling, the conductivity within such a grain is 0.55 W/(m K) along a, 0.48 along b and 0.50 along c. Tunnelling isn't calculated again for the mean values without four-phonon scattering and with one isotope of each element, but is held at 0.26 W/(m K).", "By the fitted force constants, the lowest optical mode at Γ is 33 cm⁻¹, moving the atoms mostly along c, with 97% of its kinetic energy on Cs (70% on Cs3 and 15% on Cs2); and the lowest mode of the waves that double the cell, at q = (0, 1/2, 0), is 25 cm⁻¹, moving the atoms mostly along c, with 92% of its kinetic energy on Cs (86% on Cs3). Under 40 cm⁻¹ the fit can be off by tens of cm⁻¹, and can hide a weak instability. A mode can be low because its atoms are heavy, so these shares needn't show which atom is held most loosely.", "At 600 K its phonons are strongly damped. Heat then also shifts their frequencies, which is left out, and can change the value by a third or more.", "A separate calculation of its harmonic spectrum, by frozen waves, found no imaginary mode at its own wavevectors."]}, "run_times": {"this_property": ["Drawing of randomly displaced supercells: 3 s on 4 vCPUs (AMD EPYC).", "r²SCAN+U single point, 144 runs (spin-polarised): from 13 s (42 atoms, 4 k-points) to 59 s (70 atoms, 2×2×2 k-mesh) on 16 vCPUs, summing to 60 min.", "r²SCAN+U single point, 2 runs (42 atoms, 2 k-points, spin-polarised): 27 to 29 s each on 4 vCPUs (AMD EPYC).", "PBEsol+U single point, 4 runs (14 atoms, spin-polarised): from 19 s (3×3×3 k-mesh, light settings) to 31 s (36 k-points) on 4 vCPUs (AMD EPYC), summing to 96 s.", "PBEsol+U single point (14 atoms, 150 k-points, spin-polarised): 29 s on 16 vCPUs (AMD EPYC).", "PBEsol+U search for the lowest filling of the orbitals, 2 runs (14 atoms, 8 k-points, spin-polarised, light settings): 10 to 11 s each on 4 vCPUs (AMD EPYC).", "PBEsol+U relaxation (14 atoms, 36 k-points, spin-polarised, 5 steps): 23 s on 16 vCPUs (AMD EPYC).", "PBEsol+U single point with band energies, 2 runs (14 atoms, 150 k-points, spin-polarised): 34 s (bands at 38 k-points) and 54 s (bands at 125 k-points) on 16 vCPUs (AMD EPYC).", "PBEsol+U DFPT permittivity and Born charges with their ground state (14 atoms, 48 k-points, further k-points of its own for the field's response, spin-polarised): 63 s on 16 vCPUs (AMD EPYC).", "phono3py and FourPhonon, phonon Boltzmann transport with three-phonon scattering and randomly sampled four-phonon processes, after a fit of force constants to given forces (14 atoms, 567 three-phonon q-points): 10 min on 16 vCPUs (AMD EPYC).", "Together these used 20 vCPU-hours."]}}